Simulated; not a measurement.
{"formula": "Lu2Sn2O7", "space_group": "Fd-3m", "property": "point defect", "of": {"defect": "Ce on Lu's site"}, "method": {"name": "HSE06 supercell at one k-point, with the atoms held where r²SCAN left them after a search in PBEsol, and corrected for its size", "program": "VASP 6.6.1, with our DFT code for the band gap and the permittivities, and pydefect 0.10.1 for the correction", "known_error": "Levels of a 4f shell weren't checked against measurement, but in r²SCAN Eu's lay 1.1 and 2.9 eV nearer the valence band, in two crystals, than an empirical model of spectra puts them."}, "notes": ["Only the nearest neighbours are listed, so longer bonds may be left out.", "The remaining notes are on the crystal's structure and ground state.", "The gap in r²SCAN is typically 20 to 30% too narrow, by our tests."], "caution": "Some of these results are doubtful; see the notes after them.", "values": {"host_band_gap_eV": 4.42, "stable_charges": [1, 0], "transition_levels": [{"charges": "+1/0", "above_valence_band_eV": 2.33, "below_conduction_band_eV": 2.09}]}, "structure": {"origin_choice": 2, "cell": {"a": 10.3}, "sites": [["Lu", "16c", 0, 0, 0], ["Sn", "16d", 0.5, 0.5, 0.5], ["O", "8a", 0.125, 0.125, 0.125], ["O", "48f", 0.4098, 0.125, 0.125]], "relaxed_in": "r²SCAN", "starting_structure": "a calculated one from the Materials Project"}, "ground_state": {"method": "r²SCAN", "program": "our DFT code", "energy_above_hull_meV_per_atom": 0, "magnetic_order": "none"}, "notes_on_the_results": {"notes": ["Charges from +1 to −3 were calculated, in a supercell of 88 atoms whose images lie 10.3 Å apart. There, at one mean-value k-point, away from Γ, VASP relaxed 21 defect structures with PBEsol, and then, with r²SCAN, the best at each charge that the defect held. A relaxation stops, often at its first step in the second functional, once it is predicted to gain under 4 meV more in the first or 8 meV in the second, and that gain is counted. One that runs out of steps may have up to 50 meV left. The size correction (after Kumagai and Oba) uses a static permittivity of 21.", "VASP then ran HSE06 on four of the defect's structures and on the perfect cell, with the atoms held. Those are the states that were stable in r²SCAN or might become so, with any other spin that lay lowest in PBEsol but that neither of the two could hold, and the hybrid hasn't tested any other charge. The valence-band top is the perfect cell's highest level, moved by r²SCAN's step from its k-point to the true top, and the gap of 4.4 eV is HSE06's by our DFT code. These values leave out spin–orbit coupling, which narrows the ground state's gap by 0.02 eV.", "As the Fermi level rises through the gap, the defect's charge goes from +1 to 0. (+1/0) lies 2.33 eV above the valence-band top and 2.09 eV below the conduction-band bottom. No negative state was found to be stable in the gap (though the crossing (0/−2) lies only 0.24 eV inside the conduction band).", "Counting from the valence-band top, the study from r²SCAN's energies, in the same gap, has (+1/0) at 2.79 eV.", "At a charge of +1, it has 8 O at 2.21 to 2.47 Å, where Lu had 8 O at 2.23 to 2.45 Å. At a charge of 0, with one unpaired electron and 98% of the atoms' spin on one Ce, it has 8 O at 2.34 to 2.54 Å, where Lu had 8 O at 2.23 to 2.45 Å.", "In HSE06 some of the charge is in a band at a charge of −1, so that state is left out.", "Where Ce has a partly filled d or f shell, its levels are less sure, since its structures and spins come from semilocal functionals, and a hybrid too can misplace such a shell. Spin–orbit coupling is left out, though it is strong in the f shell of Ce. At a charge of −1 the extra electrons spread widely from each of the search's usual starting structures that settled in PBEsol, whose conduction band lies too low. So four distorted starting structures were relaxed again at a k-point where that band lies 1.01 eV higher. The lowest structure that kept those electrons localised was relaxed in r²SCAN at the usual k-point, and kept them there too.", "HSE06 often makes so wide a gap too narrow, by a few tenths of an eV or, in the widest, by over 2 eV, so levels may lie further from one edge or both than is given, and one just inside the true gap may be missed."]}, "run_times": {"this_property": ["Our DFT code, r²SCAN single point (22 atoms, 4×4×4 k-mesh): 11 s on 4 vCPUs (AMD EPYC).", "Our DFT code, HSE06 single point (22 atoms, 3×3×3 k-mesh): 21 s on 16 vCPUs (AMD EPYC).", "Our DFT code, r²SCAN single point with band energies (22 atoms, 4×4×4 k-mesh, bands at 4 k-points): 11 s on 4 vCPUs (AMD EPYC).", "Our DFT code, r²SCAN DFPT Γ-point phonons, permittivity and Born charges with their ground state (22 atoms, 4×4×4 k-mesh, further k-points of its own for the field's response): 65 s on 16 vCPUs (AMD EPYC).", "pydefect, finite-size charge corrections, 27 runs: 2 to 4 s each on 4 vCPUs, summing to 64 s.", "Its runs, timed or not, include those on the perfect crystal, and the semilocal search for the defect's structures."]}}